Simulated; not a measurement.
{"formula": "Mg2(O2)F5", "space_group": "Cmmm", "property": "magnetic ordering temperature, exchange couplings and magnons", "method": {"name": "r²SCAN linear response, with a classical Monte Carlo", "program": "The DFT code and UppASD 6.0.2", "known_error": "Our tests had too few crystals with such spins to give its error."}, "notes": ["These values belong to the calculated collinear order, which may well not be the real one, and another order would have others.", "The spins are turned slightly, with all the electrons free to relax, and the energy is mapped on E = −Σ J e·e over pairs of unit vectors, so a positive J favours parallel spins.", "The response is on a k-mesh of 288 points, with 102 empty bands and a smearing of 0.05 eV.", "The Curie–Weiss temperature is much rougher than an ordering temperature, and can have the wrong sign where couplings compete.", "With the same couplings, quantum spins S would have mean-field and Curie–Weiss temperatures (S + 1)/S times as large as these classical ones.", "The remaining notes are on the crystal's structure and ground state.", "r²SCAN can choose the wrong magnetic order, or give one to a crystal that really has none."], "caution": "Some of these results are doubtful; see the notes after them.", "structure": {"cell": {"a": 3.917, "b": 12.561, "c": 4.015}, "sites": [["Mg", "4i", 0, 0.1541, 0], ["O", "4j", 0, 0.4545, 0.5], ["F", "2a", 0, 0, 0], ["F", "4i", 0, 0.3164, 0], ["F", "4j", 0, 0.145, 0.5]], "relaxed_in": "r²SCAN", "starting_structure": "a calculated one from the Alexandria database"}, "values": {"curie_temperature_K": null}, "ground_state": {"method": "r²SCAN", "program": "dft", "energy_above_hull_meV_per_atom": 50, "magnetic_order": "ferromagnetic", "kind_of_order_is_decided_in_this_method": false}, "notes_on_the_results": {"notes": ["None of the figures below is given as a value, since its spins lie on molecules or small clusters, whose atoms turn together, and the model takes each atom for a spin of its own.", "In this calculation it is an insulator. Its spins are O 0.50 μB, with what they induce around them.", "The chief couplings in meV, each with the first atom's number of such neighbours: O–O +191.2 (1 at 1.14 Å), +0.9 (2 at 3.92 Å), +0.04 (2 at 4.01 Å), −0.7 (2 at 4.08 Å), +0.03 (2 at 4.17 Å).", "All of one atom's couplings add up to: O +192 meV. The model fades them out between 7 and 14 Å, and each sum is of the faded ones, though the chief couplings are given whole.", "In the model this order is stable against every small turn, so no spiral, canting or other order lies lower.", "In a classical Monte Carlo (UppASD) it is disordered even at a twenty-fifth of the 742 K of mean field, so no ordering temperature or magnons are given. Its couplings of over a twentieth of the strongest join the spins only into small groups. The Curie–Weiss temperature is +742 K for these classical spins.", "The remaining notes are on the crystal's structure and ground state.", "The crystal's relaxation began in space group C2/m with 9 atoms in the primitive cell, and ended within 0.03 Å of the higher symmetry of space group Cmmm.", "The magnetic order is undecided, since the lowest states are too close to rank with confidence.", "Where a spin is spread over several atoms, as here, the gap in r²SCAN was typically about half of HSE06's in our tests."]}, "run_times": {"this_property": ["r²SCAN single point (9 atoms, 160 k-points, spin-polarised, light settings): 7 s on 4 vCPUs (AMD EPYC).", "r²SCAN single point with exchange couplings (9 atoms, 288 k-points, spin-polarised): 2.0 min on 16 vCPUs (AMD EPYC).", "UppASD, classical Heisenberg Monte Carlo temperature scan with the model's ground state and spin waves (2 spins and 225 couplings per cell, supercells of some thousands of spins): 6 s on 16 vCPUs (AMD EPYC).", "Together these used 34 vCPU-minutes."]}}